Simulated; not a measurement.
{"formula": "Ni2Pt3Zn", "space_group": "P4/mmm", "property": "magnetocrystalline anisotropy and orbital moments", "method": {"name": "r²SCAN with spin–orbit coupling, in the projected form, by second variation, summed by tetrahedra", "program": "dft", "known_error": "On 20 ferromagnetic metals in our tests, given their measured structures and orders, it had the measured easy direction for 16 and the anisotropy constant within a factor of two for 10, but another order can reverse its sign. r²SCAN has no unique form for spins that can tilt. On 60 random magnets with small cells, in the DFT code but with smearing, older PAW data and coarser k-meshes, the spin–orbit part in its multicollinear form, which we trust less, differed from the projected form's by a median of 21%, and had the other sign for 6. In the projected form, second variation came within 10% of self-consistent runs for 56 of the 58 of those that had both."}, "notes": ["These values belong to the calculated collinear order, which may well not be the real one, and another order would have others.", "With so heavy an element, second variation can be a third off a self-consistent result.", "The anisotropy is for 0 K, and includes the dipolar energy. We haven't tested the orbital moments against measurements.", "An element's sites are numbered as they come in the structure.", "The remaining notes are on the crystal's structure and ground state.", "r²SCAN can give a metal moments that are too large, or that the real one lacks, and can choose the wrong order."], "caution": "The crystal's structure or ground state is in some doubt; see the notes after the results.", "values": {"anisotropy_constant_MJ_per_m3": -6.01, "anisotropy_energy_meV_per_magnetic_atom": -1.5, "easy_plane_at_right_angles_to": "c", "direction_is_clear_of_the_k_point_error": true, "field_that_turns_it_out_of_the_plane_T": 39, "spin_magnetisation_T": 0.38, "orbital_moments_μB": {"spins along c": {"Ni": 0.057, "Pt1": 0.103, "Pt2": 0.043}, "spins along a": {"Ni": 0.024, "Pt1": 0.118, "Pt2": 0.05}}}, "structure": {"cell": {"a": 2.758, "c": 10.63}, "sites": [["Ni", "2g", 0, 0, 0.1636], ["Pt", "1c", 0.5, 0.5, 0], ["Pt", "2h", 0.5, 0.5, 0.328], ["Zn", "1b", 0, 0, 0.5]], "relaxed_in": "r²SCAN", "starting_structure": "a calculated one from the Alexandria database"}, "ground_state": {"method": "r²SCAN", "program": "dft", "energy_above_hull_meV_per_atom": 19, "magnetic_order": "ferromagnetic", "kind_of_order_is_decided_in_this_method": false}, "notes_on_the_results": {"notes": ["Spin–orbit coupling is added to the collinear state by second variation. In r²SCAN the spin moments within atomic spheres are Ni 1.02, Pt1 0.43, Pt2 0.18 μB. The magnetic atoms are taken to be those of Ni.", "The spins lie in the plane at right angles to c. Along c they cost 1.52 meV per magnetic atom more, so K = −6.01 MJ/m³, to within about 0.14 from the k-points and how they are summed.", "In meV per magnetic atom, the energy along a less that along c is made of −1.48 from spin–orbit coupling in second variation with smearing, −0.04 from removing the smearing and −0.01 from the dipolar fields between the atoms (without a sample's shape). Half the change in each element's spin–orbit energy is Ni +0.81, Pt −2.23, Zn +0.01. That splits what two elements cause together equally between them, and would add up to the first part if second order were exact.", "Orbital moments are means over a site's atoms, projected on orthogonalised (Löwdin) atomic orbitals, in second variation, and positive where parallel to the atom's spin.", "As a magnet it has no easy axis, and so no magnetic hardness.", "The dipolar part is summed over the spin density of the run without spin–orbit coupling. It leaves out each atom's field on itself, taking an atom to be all the points that lie nearest to it.", "In its projected form, r²SCAN sees the spin density only along the direction that is being tested, so a tilt of the spins away from that direction has no exchange field.", "The finest k-mesh has 17,496 points. The directions' energies are summed on it by tetrahedra, which have no smearing but converge more slowly with the k-mesh. The density, the spin and orbital moments and the elements' shares have a Gaussian smearing of 0.1 eV. The PAW data and the cutoff, of 627 eV, are the defaults of the DFT code.", "The remaining notes are on the crystal's structure and ground state.", "The magnetic order is undecided, since the lowest states are too close to rank with confidence."]}, "run_times": {"this_property": ["r²SCAN single point (6 atoms, 648 k-points, spin-polarised): 22 s on 4 vCPUs (Intel Xeon).", "NumPy and SciPy, dipolar sum over the spin density: 2 s on 4 vCPUs (Intel Xeon).", "r²SCAN single point with force-theorem magnetic anisotropy, continued from the converged state, 2 runs (6 atoms, 648 k-points, spin-polarised): 2.6 min (5,184-point k-mesh for the non-self-consistent bands) and 4.6 min (17,496-point k-mesh for the non-self-consistent bands) on 4 vCPUs (Intel Xeon).", "Together these used 31 vCPU-minutes."]}}